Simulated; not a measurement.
{"formula": "HfTiIr2", "space_group": "Cmcm", "property": "plasma frequency and Fermi velocity", "method": {"name": "r²SCAN", "program": "The DFT code and BoltzTraP2 26.3.1", "known_error": "In our tests on 28 metals, its plasma frequencies missed the measured ones by 13% in the median and were mostly too high, most of all in the magnets Fe and FeSn, at 1.7 and 2.6 times the measured."}, "notes": ["BoltzTraP2 interpolated the bands from 4845 irreducible k-points. The sums over the Fermi surface are at 300 K, without spin–orbit coupling. The plasma frequency is Drude's, unscreened. All electrons are taken to have one mean free path λ, which isn't calculated. Correlations that make electrons heavier are left out."], "structure": {"cell": {"a": 5.94, "b": 9.691, "c": 4.523}, "sites": [["Hf", "4c", 0, 0.1434, 0.25], ["Ti", "4c", 0, 0.6293, 0.25], ["Ir", "8g", 0.2445, 0.3997, 0.25]], "relaxed_in": "r²SCAN", "starting_structure": "a calculated one from the Alexandria database"}, "values": {"plasma_frequency_eV": 4.27, "rms_fermi_velocity_1e5_m_per_s": 4.34, "resistivity_times_mean_free_path_1e-16_ohm_m2": 12.7, "lowest_plasma_frequency_eV": 3.77, "highest_plasma_frequency_eV": 4.86, "resistivity_times_mean_free_path_along_best_axis_1e-16_ohm_m2": 9.81, "resistivity_times_mean_free_path_along_worst_axis_1e-16_ohm_m2": 15.7}, "ground_state": {"method": "r²SCAN", "program": "dft", "energy_above_hull_meV_per_atom": 87, "magnetic_order": "none"}, "notes_on_the_results": {"notes": ["The plasma frequency is 4.86 eV along c, 4.10 along a and 3.77 along b, with a root mean square of 4.27. On their own k-mesh, these sums have 0.60 states per eV and atom at the Fermi level.", "The resistivity times λ is 9.81 × 10⁻¹⁶ Ω m² along c, 14.0 along a and 15.7 along b, with a harmonic mean of 12.7."]}, "run_times": {"this_property": ["r²SCAN single point with band energies (8 atoms, 320 k-points, bands at 105 k-points): 14 s on 4 vCPUs (AMD EPYC).", "r²SCAN single point with band energies, 12 runs (8 atoms, 320 k-points): from 12 s (bands at 320 k-points) to 48 s (bands at 1,211 k-points) on 16 vCPUs (Intel Xeon), summing to 5.5 min.", "BoltzTraP2, band interpolation and Boltzmann transport, 4 runs (8 atoms, 8 bands): from 7 s (105 irreducible k-points) to 21 s (1,793 irreducible k-points) on 4 vCPUs (Intel Xeon), summing to 53 s.", "BoltzTraP2, band interpolation and Boltzmann transport (8 atoms, 8 bands, 4,845 irreducible k-points): 96 s on 32 vCPUs (Intel Xeon).", "Together these used 2.4 vCPU-hours."]}}